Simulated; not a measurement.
{"formula": "Y3Si6N11", "space_group": "P4bm", "property": "second-order optical susceptibility", "method": {"name": "r²SCAN perturbation theory to third order, for the electrons at low frequency with the ions held", "program": "The DFT code, with our own scripts for the figures over directions", "known_error": "In our tests on 17 crystals with gaps over 1.5 eV in r²SCAN, a main entry was typically 15% from the one measured with infrared light and at worst 3 times it, in NaNO₂, and small entries were far rougher."}, "notes": ["The response has local fields but no excitons, and keeps r²SCAN's own gap, which is about 3.5 eV on its k-mesh, though a mesh can miss the band edges.", "d is half of χ⁽²⁾, in Voigt's notation with x, y and z along a, b and c. Symmetry, and Kleinman's at low frequency, gives the entries that aren't listed, and all change sign in the inverted crystal.", "A powder's d is Kurtz and Perry's root mean square over orientations, which ignores phase matching. The largest d is a size, without its sign.", "Miller's ratio is the powder's d over the cube of the mean linear susceptibility.", "The remaining notes are on the crystal's structure and ground state.", "The gap in r²SCAN is typically 20 to 30% too narrow, by our tests."], "values": {"powder_d_pm_per_V": 3.36, "largest_d_with_pump_and_harmonic_polarised_alike_pm_per_V": 3.82, "light_polarised_for_that_d": "at θ = 58° from z, at any φ", "d_pm_per_V": {"d31": 3.57, "d33": -1.76}, "refractive_indices_for_light_polarised": {"across c": 2.213, "along c": 2.166}, "miller_ratio_pm_per_V": 0.06}, "structure": {"cell": {"a": 9.9, "c": 4.85}, "sites": [["Y", "2a", 0, 0, 0], ["Y", "4c", 0.1826, 0.6826, 0.0128], ["Si", "4c", 0.3809, 0.8809, 0.07], ["Si", "8d", 0.0798, 0.2083, 0.5579], ["N", "2b", 0.5, 0, 0.1012], ["N", "4c", 0.3476, 0.8476, 0.7218], ["N", "8d", 0.0791, 0.2235, 0.2036], ["N", "8d", 0.0793, 0.8189, 0.6799]], "relaxed_in": "r²SCAN", "starting_structure": "a calculated one from the Materials Project"}, "ground_state": {"method": "r²SCAN", "program": "dft", "energy_above_hull_meV_per_atom": 0, "magnetic_order": "none"}, "run_times": {"this_property": ["r²SCAN DFPT Raman tensors and χ⁽²⁾ with their ground state (40 atoms, 16 k-points, further k-points of its own for the field's response): 2.7 min on 16 vCPUs (AMD EPYC)."]}}